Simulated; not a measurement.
{"formula": "Ba2CdAs2", "space_group": "Cmc2_1", "property": "Pockels effect", "method": {"name": "r²SCAN perturbation theory for χ⁽²⁾, the Raman tensors and the Born charges, and r²SCAN+rVV10 finite displacements for the vibrations at Γ, in a clamped cell at 0 K and at low optical frequency", "program": "The DFT code, with our own scripts for combining those by Veithen, Gonze and Ghosez's formula", "known_error": "In our tests on three crystals whose gaps in r²SCAN are under 1.5 eV, CdSe's r was 0.9 times the measured one, GaAs's 1.4 times, and CuCl's had the wrong sign."}, "notes": ["r is in Voigt's notation, with x, y and z along a, b and c. Symmetry gives the entries that aren't listed, and all change sign in the inverted crystal.", "Each largest value is over all polarisations of the light and directions of the field. The field's sense, which isn't given, is the one that makes r positive, and its parts' signs follow that.", "A field E changes the refractive index n by −n³rE/2."], "caution": "The crystal's structure or ground state is in some doubt; see the notes after the results.", "values": {"largest_r_pm_per_V": 1.11, "largest_n3r_pm_per_V": 33.2, "largest_n3r_over_the_permittivity_along_the_field_pm_per_V": 1.95, "of_the_largest_r": {"light_polarised": "along a", "field": "along c", "electrons_part_pm_per_V": 0.47, "ions_part_pm_per_V": 0.64, "clamped_permittivity_along_the_field": 17.0, "vibrations_that_give_most": [{"frequency_cm-1": 135, "part_pm_per_V": 0.27, "kinetic_energy": "75% on As and 19% on Ba"}, {"frequency_cm-1": 80, "part_pm_per_V": 0.23, "kinetic_energy": "77% on Ba and 14% on Cd"}, {"frequency_cm-1": 59, "part_pm_per_V": 0.2, "kinetic_energy": "62% on Ba and 30% on As"}]}, "r_pm_per_V": {"r13": 1.11, "r33": -0.96, "r51": 0.74, "r23": 0.37, "r42": -0.24}, "electrons_parts_pm_per_V": {"r13": 0.47, "r33": 0.83, "r51": 0.48, "r23": -0.21, "r42": -0.2}, "ions_parts_pm_per_V": {"r13": 0.64, "r33": -1.79, "r51": 0.26, "r23": 0.58, "r42": -0.03}, "refractive_indices_for_light_polarised": {"along a": 3.106, "along b": 3.046, "along c": 3.062}}, "structure": {"cell": {"a": 4.596, "b": 17.388, "c": 8.071}, "sites": [["Ba", "4a", 0, 0.0388, 0], ["Ba", "4a", 0, 0.204, 0.335], ["Cd", "4a", 0, 0.406, 0.1481], ["As", "4a", 0, 0.1715, 0.7277], ["As", "4a", 0, 0.4403, 0.8001]], "relaxed_in": "r²SCAN+rVV10", "starting_structure": "a measured one from the Crystallography Open Database"}, "ground_state": {"method": "r²SCAN+rVV10", "program": "dft", "energy_above_hull_meV_per_atom": 0, "magnetic_order": "none"}, "notes_on_the_results": {"notes": ["The electrons' response keeps r²SCAN's own gap, which is about 0.8 eV on its k-mesh, though a mesh can miss the band edges. The cell is clamped, as above its acoustic resonances, so the part that a piezoelectric strain adds is left out.", "The product n³r is largest for about the same light and field as r.", "The ratio of n³r to the clamped permittivity along the field is largest for about the same light and field as r.", "The remaining notes are on the crystal's structure and ground state.", "Learned potentials relaxed some other structures of this formula and put them higher, and DFT didn't calculate them, so one may still be lower.", "At its size, the gap in r²SCAN+rVV10 is typically 20 to 40% too narrow, by our tests, and can be under half the real one."]}, "run_times": {"this_property": ["r²SCAN DFPT Raman tensors and χ⁽²⁾ with their ground state (10 atoms, 75 k-points, 1,352-point k-mesh for the density and further k-points of its own for the field's response): 29 min on 16 vCPUs (Intel Xeon).", "r²SCAN+rVV10 finite-difference Γ-point phonons with their ground state (10 atoms, 144 k-points): 2.1 min on 16 vCPUs (AMD EPYC).", "r²SCAN DFPT permittivity and Born charges with their ground state (10 atoms, 144 k-points, 864-point k-mesh for the density and further k-points of its own for the field's response): 1.8 min on 16 vCPUs (AMD EPYC).", "Together these used 8.8 vCPU-hours."]}}